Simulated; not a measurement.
{"material": "amorphous SiO₂/largely crystalline HfO₂ with an oxide layer of 75% Ba and 25% Tb", "family": "dipole layers between amorphous silica and largely crystalline hafnia", "design": {"dopant": "Tb", "codopant": "Ba", "share": 75}, "added_cations_1e14_per_cm2": {"Ba": 5.44, "Tb": 1.81}, "method": "Learned potentials made this structure. NEP89 quenched the two films, and PET-MAD relaxed them, and then, with every mass set to 25 u, melted the middle of the stack at 5000 K, held it at 3200 K for 4.5 ps, cooled it to 1400 K in 9 ps and then to 100 K, and relaxed it. r²SCAN in our DFT code at 500 eV (PAW, Γ point, dipole correction) then relaxed it for up to 12 steps, towards 0.12 eV/Å. Atoms tagged 0 stayed where the potentials put them, and those tagged 2 moved as one body. The undoped stacks' and crystalline oxides' values were calculated beforehand in our DFT code, with the same PAW files. A threshold shift is the vacuum step of a blank, which is the same stack with a layer of HfO₂, less this stack's. The learned potential is poor for open 4f shells, so it melted Y in place of Tb, and only the DFT relaxation tells the two apart. There Tb is trivalent, with its 4f electrons held in the core, so their levels are left out of the gap.", "check_against_measurements": "This method missed its check: for six elements, differences between mean shifts were 0.32 V off, where 0.25 was allowed and predicting no change gives 0.44. That supports a large change's direction, and not its size. The other quantities are unchecked. No measured shift was compared for Ba. No measured shift was compared for Tb.", "limits": "There is no silicon channel, gate metal or fixed charge, and the layer was put at the interface by hand. The potentials have no explicit long-range electrostatics. PET-MAD's energies favour large dipoles more than r²SCAN's do, so it probably exaggerates differences between layers. The slab's free faces can set its gap. The melt's height is fixed by an assumed volume for each oxide, which the added thickness mostly repeats.", "note": "This is one small glass. Its step scatters from glass to glass by 0.6 to 1.2 V, depending on the layer, so only the mean of many is a prediction. A state's shares are as our DFT code divides it among the atoms, and another division would give other shares.", "caution": "Some of these results are doubtful; see the notes after them.", "zero_of_the_shifts": "The blank only adds HfO₂ to HfO₂, which should shift nothing, yet its vacuum step lies 0.26 ± 0.05 V from that of the stack with no layer, for an unknown cause. So the zero of these shifts is unsure by about that much, and those from the blank were mostly more negative than the measured ones.", "threshold_shift_of_all_cells_V": {"mean": -1.059, "standard_error": 0.084, "cells": 127, "mean_from_the_stack_with_no_layer": -0.798}, "r2SCAN": {"vacuum_step_hafnia_less_silica_eV": -0.899, "slab_gap_eV": 4.06, "highest_filled_state_shares": {"O": 0.95, "Si": 0.01, "Hf": 0.02, "Ba": 0.01, "Tb": 0.01}, "lowest_empty_state_shares": {"O": 0.41, "Si": 0.0, "Hf": 0.59, "Ba": 0.0, "Tb": 0.0}, "threshold_shift_V": -0.797, "largest_force_left_eV_per_angstrom": 0.104, "dopants": {"Ba": {"effective_coordination_number": 5.21, "oxygen_bond_angstrom": 2.682, "share_of_its_oxygens_on_Si": 0.56, "share_of_its_oxygens_on_Hf": 0.52}, "Tb": {"effective_coordination_number": 5.44, "oxygen_bond_angstrom": 2.292, "share_of_its_oxygens_on_Si": 0.27, "share_of_its_oxygens_on_Hf": 0.82}}, "Si_O_Si_bridges": 42, "oxygens_on_one_Si": 12, "O_O_bonds": 0}, "structure_from_the_learned_potentials": {"cell_angstrom": [10.5, 10.5, 30.0], "elements": "O O O O O Si Si O O O O O O O Si O O Si O O O Si Si Si Si O O Si O O O Si O Si O O O O O O O Si O O O Si O Si O O Si Si O O Si O Si O O Si Si O O O Si O Si O O Si O Si O O O O Hf Hf O Hf Hf O O O O O O O O Hf O O Hf Hf O Hf O Hf Hf O O O Hf O Hf Hf O Hf O Hf O O O O Hf O Hf Hf O Hf O Hf O Hf O O O O O O O O O O O O O O O Hf Hf Hf O O Ba O Ba Ba O Tb Ba Tb O O Ba Ba O O O O O", "tags": "00010000110000011110000101110100111110010010011010111110110100111001111021121221221111122221212221111121122211212212122211121112221211222121211211111111111111111", "positions_angstrom": [[8.595, 2.858, 5.43], [7.49, 2.323, 7.741], [4.572, 2.184, 8.025], [5.489, 6.256, 11.591], [8.938, 7.068, 8.682], [7.246, 3.088, 6.332], [4.482, 1.883, 6.436], [7.182, 4.684, 6.614], [7.009, 4.045, 12.053], [4.541, 0.165, 9.871], [0.291, 10.341, 8.095], [3.583, 8.041, 5.978], [9.866, 8.601, 6.389], [5.073, 6.066, 6.543], [10.054, 2.414, 6.033], [9.227, 4.512, 13.366], [2.983, 6.455, 11.979], [4.694, 1.784, 9.609], [3.43, 2.519, 10.309], [5.875, 2.416, 5.752], [7.478, 7.368, 6.58], [3.532, 6.531, 6.583], [8.811, 2.454, 8.663], [6.502, 7.418, 12.118], [6.568, 6.095, 7.117], [8.405, 3.382, 9.927], [2.28, 9.667, 10.778], [2.449, 2.402, 11.584], [2.935, 6.519, 8.103], [3.744, 5.194, 9.898], [10.207, 0.818, 5.695], [3.209, 9.513, 6.566], [1.826, 3.9, 12.026], [0.943, 6.779, 14.662], [0.587, 10.22, 12.887], [1.122, 1.508, 11.076], [8.937, 1.102, 9.506], [2.65, 5.409, 5.769], [6.499, 6.269, 8.738], [6.051, 2.234, 10.357], [4.184, 0.282, 6.191], [2.167, 3.931, 6.31], [1.236, 5.625, 10.199], [8.343, 9.506, 8.208], [10.048, 2.59, 7.643], [7.791, 6.674, 9.766], [3.081, 1.775, 12.896], [9.527, 10.202, 9.105], [8.531, 5.719, 10.855], [0.786, 3.398, 5.606], [4.116, 6.482, 10.815], [0.875, 10.366, 11.338], [10.161, 9.648, 10.485], [4.153, 7.998, 10.197], [1.644, 5.532, 11.846], [2.064, 4.099, 7.944], [3.513, 9.412, 9.725], [5.899, 8.659, 12.88], [1.741, 9.798, 5.971], [8.174, 5.189, 12.383], [8.673, 8.107, 7.413], [3.147, 9.31, 8.168], [0.807, 6.169, 13.074], [7.534, 0.744, 16.3], [5.898, 0.562, 16.211], [3.262, 2.797, 5.905], [2.335, 5.307, 9.015], [7.27, 7.897, 10.728], [8.048, 1.681, 12.138], [7.417, 2.742, 11.117], [9.921, 6.957, 15.263], [0.245, 10.005, 6.505], [3.913, 2.727, 24.503], [0.196, 3.051, 20.893], [0.077, 6.095, 20.904], [1.471, 2.726, 24.563], [5.847, 10.07, 19.101], [2.621, 4.476, 24.138], [9.121, 7.975, 22.549], [1.064, 7.904, 20.336], [0.032, 6.225, 23.039], [9.162, 9.73, 24.499], [3.779, 4.763, 19.271], [1.01, 4.405, 18.879], [3.362, 6.892, 17.74], [5.617, 9.478, 20.998], [2.501, 6.408, 20.718], [9.161, 2.73, 24.502], [6.72, 2.728, 24.556], [2.62, 0.975, 24.137], [6.401, 0.978, 22.738], [7.959, 6.086, 20.178], [7.867, 4.477, 24.13], [2.061, 4.376, 20.635], [1.471, 9.724, 24.562], [0.034, 2.727, 23.033], [9.123, 0.984, 22.545], [7.515, 2.592, 17.447], [2.377, 0.482, 20.357], [7.714, 3.568, 15.786], [1.369, 0.741, 18.681], [0.303, 2.883, 16.085], [2.62, 7.974, 24.139], [1.923, 8.031, 14.81], [6.458, 4.442, 20.39], [5.282, 6.228, 23.029], [6.396, 4.478, 22.739], [7.867, 7.976, 24.131], [6.941, 1.199, 19.101], [0.867, 2.567, 17.92], [3.873, 0.978, 22.551], [6.18, 3.864, 18.497], [6.72, 6.228, 24.555], [3.914, 9.73, 24.509], [7.101, 7.867, 20.709], [3.872, 7.982, 22.552], [2.959, 5.065, 16.939], [7.87, 0.978, 24.129], [1.149, 0.976, 22.747], [0.036, 9.725, 23.032], [0.421, 7.96, 18.542], [9.529, 4.658, 19.837], [1.437, 5.49, 15.62], [5.283, 2.727, 23.03], [8.092, 3.345, 20.41], [5.496, 6.266, 20.948], [9.072, 5.022, 17.895], [1.147, 4.478, 22.752], [1.473, 6.225, 24.57], [3.916, 6.228, 24.506], [9.377, 2.206, 18.372], [6.721, 9.728, 24.557], [2.744, 2.505, 20.287], [2.875, 8.84, 19.827], [9.118, 4.483, 22.547], [3.869, 4.481, 22.549], [9.162, 6.227, 24.51], [8.047, 9.358, 19.796], [1.149, 7.972, 22.75], [4.432, 2.704, 18.859], [5.282, 9.728, 23.033], [4.051, 6.988, 19.576], [0.572, 9.829, 20.934], [6.398, 7.978, 22.74], [8.676, 7.644, 17.568], [5.922, 7.902, 19.021], [5.351, 3.276, 14.231], [0.004, 2.231, 13.553], [5.384, 9.792, 17.093], [9.557, 4.729, 15.725], [2.327, 9.143, 17.132], [8.81, 1.134, 20.226], [7.509, 6.534, 13.072], [4.126, 0.657, 19.255], [7.824, 10.154, 13.535], [3.499, 9.617, 13.387], [5.431, 1.957, 16.994], [4.335, 4.872, 15.74], [5.303, 2.911, 20.863], [2.876, 3.019, 17.496], [5.428, 0.523, 14.679]]}, "structure_after_r2SCAN": {"cell_angstrom": [10.5, 10.5, 30.0], "elements": "O O O O O Si Si O O O O O O O Si O O Si O O O Si Si Si Si O O Si O O O Si O Si O O O O O O O Si O O O Si O Si O O Si Si O O Si O Si O O Si Si O O O Si O Si O O Si O Si O O O O Hf Hf O Hf Hf O O O O O O O O Hf O O Hf Hf O Hf O Hf Hf O O O Hf O Hf Hf O Hf O Hf O O O O Hf O Hf Hf O Hf O Hf O Hf O O O O O O O O O O O O O O O Hf Hf Hf O O Ba O Ba Ba O Tb Ba Tb O O Ba Ba O O O O O", "tags": "00010000110000011110000101110100111110010010011010111110110100111001111021121221221111122221212221111121122211212212122211121112221211222121211211111111111111111", "positions_angstrom": [[8.595, 2.858, 5.43], [7.49, 2.323, 7.741], [4.572, 2.184, 8.025], [5.318, 6.276, 11.716], [8.938, 7.068, 8.682], [7.246, 3.088, 6.332], [4.482, 1.883, 6.436], [7.182, 4.684, 6.614], [6.879, 4.055, 11.921], [4.527, 0.152, 9.87], [0.291, 10.341, 8.095], [3.583, 8.041, 5.978], [9.866, 8.601, 6.389], [5.073, 6.066, 6.543], [10.054, 2.414, 6.033], [9.086, 4.416, 13.24], [2.761, 6.464, 11.948], [4.67, 1.762, 9.596], [3.413, 2.518, 10.29], [5.875, 2.416, 5.752], [7.478, 7.368, 6.58], [3.532, 6.531, 6.583], [8.811, 2.454, 8.663], [6.416, 7.408, 12.143], [6.568, 6.095, 7.117], [8.399, 3.397, 9.903], [2.254, 9.661, 10.748], [2.318, 2.425, 11.468], [2.935, 6.519, 8.103], [3.683, 5.196, 9.956], [10.207, 0.818, 5.695], [3.209, 9.513, 6.566], [1.652, 3.932, 11.826], [0.49, 6.707, 14.357], [0.638, 10.247, 12.846], [1.056, 1.484, 10.909], [8.936, 1.101, 9.498], [2.65, 5.409, 5.769], [6.499, 6.269, 8.738], [6.041, 2.196, 10.304], [4.184, 0.282, 6.191], [2.167, 3.931, 6.31], [1.13, 5.684, 10.039], [8.343, 9.506, 8.208], [10.048, 2.59, 7.643], [7.768, 6.692, 9.755], [2.85, 1.858, 12.841], [9.527, 10.202, 9.105], [8.497, 5.719, 10.817], [0.786, 3.398, 5.606], [3.987, 6.5, 10.882], [0.854, 10.364, 11.288], [10.137, 9.613, 10.473], [4.102, 7.992, 10.232], [1.415, 5.565, 11.68], [2.064, 4.099, 7.944], [3.494, 9.408, 9.724], [5.843, 8.644, 12.931], [1.741, 9.798, 5.971], [8.054, 5.158, 12.294], [8.673, 8.107, 7.413], [3.147, 9.31, 8.168], [0.403, 6.218, 12.737], [7.022, 0.761, 16.161], [5.41, 0.679, 15.882], [3.262, 2.797, 5.905], [2.335, 5.307, 9.015], [7.168, 7.86, 10.736], [8.047, 1.717, 12.07], [7.38, 2.746, 11.058], [9.506, 6.94, 15.024], [0.245, 10.005, 6.505], [3.134, 2.759, 24.074], [-0.545, 3.062, 20.488], [-0.688, 6.132, 20.505], [0.693, 2.759, 24.135], [5.18, 10.101, 18.668], [1.842, 4.508, 23.709], [8.342, 8.008, 22.12], [0.27, 7.929, 19.937], [-0.746, 6.257, 22.61], [8.383, 9.763, 24.071], [3.059, 4.822, 18.876], [0.27, 4.482, 18.511], [2.607, 6.968, 17.367], [4.833, 9.466, 20.554], [1.743, 6.462, 20.298], [8.382, 2.762, 24.073], [5.941, 2.76, 24.128], [1.841, 1.008, 23.708], [5.622, 1.01, 22.31], [7.214, 6.105, 19.784], [7.088, 4.51, 23.702], [1.378, 4.445, 20.225], [0.693, 9.756, 24.133], [-0.744, 2.76, 22.604], [8.345, 1.016, 22.117], [6.933, 2.793, 17.196], [1.691, 0.471, 19.952], [7.171, 3.511, 15.407], [0.677, 0.675, 18.293], [-0.258, 2.823, 15.868], [1.841, 8.007, 23.71], [1.532, 7.898, 14.527], [5.708, 4.496, 20.0], [4.504, 6.26, 22.6], [5.618, 4.51, 22.311], [7.089, 8.009, 23.702], [6.199, 1.282, 18.741], [0.286, 2.566, 17.709], [3.094, 1.01, 22.123], [5.44, 3.968, 18.117], [5.942, 6.261, 24.126], [3.135, 9.762, 24.08], [6.344, 7.881, 20.308], [3.093, 8.014, 22.124], [2.435, 5.094, 16.588], [7.091, 1.01, 23.7], [0.37, 1.009, 22.319], [-0.743, 9.758, 22.604], [-0.453, 7.96, 18.177], [8.793, 4.619, 19.512], [0.94, 5.338, 15.208], [4.504, 2.76, 22.602], [7.312, 3.341, 20.0], [4.742, 6.324, 20.534], [8.18, 4.819, 17.571], [0.368, 4.511, 22.323], [0.695, 6.258, 24.141], [3.137, 6.26, 24.077], [8.768, 2.229, 18.071], [5.942, 9.761, 24.128], [1.941, 2.522, 19.748], [2.082, 8.883, 19.409], [8.339, 4.516, 22.118], [3.091, 4.514, 22.12], [8.383, 6.259, 24.082], [7.261, 9.376, 19.357], [0.37, 8.004, 22.322], [3.774, 2.695, 18.45], [4.503, 9.761, 22.605], [3.298, 7.09, 19.182], [-0.228, 9.858, 20.515], [5.62, 8.011, 22.312], [7.788, 7.518, 17.163], [5.202, 7.919, 18.575], [4.94, 3.416, 13.948], [-0.03, 2.243, 13.415], [4.732, 9.905, 16.647], [9.071, 4.672, 15.483], [1.389, 9.122, 16.733], [8.116, 1.07, 19.807], [7.41, 6.465, 13.045], [3.439, 0.671, 18.858], [7.563, 10.354, 13.595], [3.344, 9.485, 13.387], [4.863, 2.068, 16.591], [3.905, 5.014, 15.5], [4.519, 2.965, 20.452], [2.258, 3.052, 17.1], [5.156, 0.666, 14.301]]}, "notes_on_the_results": {"known_limit": "Where our DFT code holds a lanthanide's 4f shell in the core, it uses pslibrary's PAW files with an added f projector. That projector was set by agreement with VASP, so a repeat in VASP isn't wholly independent. "}, "run_times": ["melt and quench of 2 cells with the learned potential PET-MAD, 64 runs (161 atoms): 2,252 to 5,806 s each on 4 vCPUs (AMD EPYC, Intel Xeon).", "r²SCAN relaxation in our DFT code, 127 runs (161 atoms): 147 to 1,047 s each on 16 vCPUs (AMD EPYC, Intel Xeon).", "HSE06 single point in our DFT code, 4 runs (161 atoms): 501 to 868 s each on 16 vCPUs (AMD EPYC, Intel Xeon)."]}